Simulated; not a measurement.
{"formula": "Pt3Bi2S2", "space_group": "I2_13", "property": "relaxed structure and formation energy", "method": {"name": "r²SCAN", "program": "dft", "known_error": "On compounds other than oxides and halides in our tests, it missed measured formation enthalpies by 0.06 eV per atom and volumes by 1.6% on average. Its competing phases and elements may have used one too. Put on one zero, their energies agreed within 0.13 meV per atom in nine of ten, but about one magnetic run in fifty ended in another state."}, "notes": ["A learned potential took the relaxation's first steps, and DFT finished it. No distortion of lower symmetry was looked for, except any that an order of spins or orbitals brings, so the crystal may be unstable against one.", "The hull is built from a list of measured and predicted phases of these elements, in the same method. Most of those were relaxed by a learned potential and then loosely by DFT, which in a few left the potential's cell as it was.", "In our tests the cohesive energies of 22 transition metals missed by 0.4 eV per atom on average, and a compound carries its elements' errors in proportion.", "Without spin–orbit coupling, which lowers free atoms of Tl, Pb, Bi and Po, the cohesive energy is too high.", "The states at the Fermi level are averaged over about 0.1 eV.", "The formation energy is relative to fcc Pt, rhombohedral Bi and orthorhombic S₈."], "caution": "Some of these results are doubtful; see the notes after them.", "structure": {"cell": {"a": 8.495}, "sites": [["Pt", "12b", 0.2916, 0, 0.25], ["Bi", "8a", 0.0087, 0.0087, 0.0087], ["S", "8a", 0.273, 0.273, 0.273]], "relaxed_in": "r²SCAN", "before_relaxation": {"source": "a measured one from the Crystallography Open Database", "space_group": "I2_13", "cell": {"a": 8.411}, "sites": [["Pt", "12b", 0.2867, 0, 0.25], ["Bi", "8a", 0.0068, 0.0068, 0.0068], ["S", "8a", 0.2758, 0.2758, 0.2758]]}}, "values": {"formation_energy_eV_per_atom": -0.379, "energy_above_hull_meV_per_atom": 51, "cohesive_energy_eV_per_atom": 4.31, "band_gap_eV": 0.0, "states_at_fermi_level_per_eV_per_atom": 0.19, "unenhanced_sommerfeld_coefficient_mJ_per_K2_per_mol_of_atoms": 0.45, "density_g_per_cm3": 11.56, "volume_Å3_per_atom": 21.9, "magnetic_order": "none", "formation_energy_with_spin_orbit_eV_per_atom": -0.305, "band_gap_with_spin_orbit_eV": 0.0, "states_at_fermi_level_with_spin_orbit_per_eV_per_atom": 0.23, "dimensions_of_bonding": 3, "is_polar": false, "nearest_neighbours_Å": {"Pt–S": 2.33, "Pt–Bi": 2.78}, "neighbours": {"Pt": "2 S at 2.33 Å (172° apart) and 4 Bi (2 at 2.78 and 2 at 3.16 Å)", "Bi": "6 Pt (3 at 2.78 and 3 at 3.16 Å)", "S": "3 Pt at 2.33 Å"}, "shortest_distances_of_other_pairs_Å": {"Pt–Pt": 3.28}, "lowest_mixture_of_other_formulas": [{"formula": "PtS", "space_group": "P4_2/mmc", "share_of_atoms": 0.571, "formation_energy_eV_per_atom": -0.546, "structure_is_from": "the Materials Project"}, {"formula": "PtBi2", "space_group": "Pbca", "share_of_atoms": 0.429, "formation_energy_eV_per_atom": -0.276, "structure_is_from": "the Materials Project"}], "energy_above_that_mixture_meV_per_atom": 51}, "measured": ["Measured at an unlisted temperature: a = 8.411 Å (Fang et al., Chemical Communications, 2021; COD 7128637). The relaxed volume is 3.0% larger. In the measured cell, the relaxed fractional coordinates put every atom within 0.05 Å of its measured place.", "Measured: volume 21.25 Å³/atom (diffraction)."], "notes_on_the_results": {"notes": ["The values with spin–orbit coupling rest on a further run, with no atom moved. All the others leave it out. In our tests on four compounds of Pb, formation energies lay 0.12 eV per atom below measured enthalpies on average without the coupling, and 0.03 below with it. The coupling's change in the states at the Fermi level is only rough, above all near a band's edge, since its tetrahedra aren't corrected for the bands' curvature.", "Learned potentials relaxed some other structures of this formula and put them higher, and DFT didn't calculate them, so one may still be lower. The nearest is in space group C2/m, and is estimated to lie about 15 meV per atom higher.", "The relaxed crystal is itself among the listed phases, and the Materials Project or the COD lists a sample in its space group.", "No lower state came from starting with parallel spins.", "Its electrons could fill whole bands, but these overlap the next by at least 1.58 eV."]}, "run_times": {"relaxation_and_ground_state": ["r²SCAN single point, 5 runs (14 atoms): from 8 s (5×5×5 k-mesh, light settings) to 15 s (256 k-points) on 4 vCPUs (AMD EPYC), summing to 64 s.", "r²SCAN relaxation (14 atoms, 5×5×5 k-mesh, 6 steps): 9 s on 16 vCPUs (AMD EPYC).", "r²SCAN single point with band energies (14 atoms, 6×6×6 k-mesh, bands at 59 k-points): 20 s on 16 vCPUs (AMD EPYC).", "r²SCAN single point with density of states (14 atoms, 4×4×4 k-mesh, 8×8×8 k-mesh for the density of states): 18 s on 4 vCPUs (AMD EPYC).", "r²SCAN+SOC single point with density of states (14 atoms, 4×4×4 k-mesh, 8×8×8 k-mesh for the density of states): 33 s on 16 vCPUs (AMD EPYC).", "Together these used 22 vCPU-minutes."]}}